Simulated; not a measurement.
{"formula": "Ag3Bi7S12", "space_group": "C2/m", "property": "effective masses", "method": {"name": "r²SCAN without spin–orbit coupling or phonons, as the bare bands' conductivity masses, averaged over each edge's carriers at 300 K", "program": "The DFT code and BoltzTraP2 26.3.1"}, "notes": ["A carrier's mass is the harmonic mean over directions.", "The distance to the next band is the least at one k-point, among the states within 0.1 eV of the edge.", "A density-of-states mass gives the effective density of states at 300 K, and can lie under the conductivity mass where a band isn't parabolic.", "Spin–orbit coupling on its heavy atoms can change the masses markedly.", "Coordinates of k are in the reciprocal axes of the conventional cell.", "The remaining notes are on the crystal's structure and ground state.", "The ground state's two gaps alone don't show whether spin–orbit coupling has inverted the bands.", "r²SCAN puts Cu's and Ag's filled d levels too high, so such a compound's gap is typically 0.6 to 1.1 eV too narrow, and can close.", "With spin–orbit coupling a gap in r²SCAN is usually too narrow, unless the bands are inverted, so it needn't be nearer the real one than the gap without."], "caution": "Some of these results are doubtful; see the notes after them.", "structure": {"cell": {"a": 13.394, "b": 4.044, "c": 20.38, "beta": 101.67}, "sites": [["Ag", "2a", 0, 0, 0], ["Ag", "4i", 0.2966, 0, 0.5849], ["Bi", "2c", 0, 0, 0.5], ["Bi", "4i", 0.0792, 0, 0.2335], ["Bi", "4i", 0.2408, 0, 0.9117], ["Bi", "4i", 0.3822, 0, 0.3279], ["S", "4i", 0.0241, 0, 0.3672], ["S", "4i", 0.1241, 0, 0.1123], ["S", "4i", 0.2736, 0, 0.7071], ["S", "4i", 0.3496, 0, 0.4689], ["S", "4i", 0.3615, 0, 0.0287], ["S", "4i", 0.4341, 0, 0.2051]], "relaxed_in": "r²SCAN", "starting_structure": "a calculated one from the Materials Project"}, "values": {"electron_mass_mₑ": 0.38, "electron_masses_by_direction_mₑ": {"along b": 0.16, "at 5° from a": 0.75, "at 5° from the normal to the ab plane": 2.4}, "electron_density_of_states_mass_mₑ": 0.63, "effective_density_of_conduction_states_at_300_K_per_cm3": 1.2e+19, "conduction_bottom_at": "zone-boundary point k = (1, 0, 0)", "distance_to_the_next_conduction_band_eV": 0.02, "hole_mass_mₑ": 0.59, "hole_masses_by_direction_mₑ": {"along b": 0.52, "at 5° from [10−1]": 0.57, "at 25° from the normal to the bc plane": 0.68}, "hole_density_of_states_mass_mₑ": 0.52, "effective_density_of_valence_states_at_300_K_per_cm3": 9.4e+18, "valence_top_at": "zone-boundary point k = (1, 0, 0)", "distance_to_the_next_valence_band_eV": 0.26}, "ground_state": {"method": "r²SCAN", "program": "dft", "energy_above_hull_meV_per_atom": 4, "magnetic_order": "none"}, "notes_on_the_results": {"on_the_method": {"known_error": "Spin–orbit coupling takes much of this crystal's gap, so these masses can be far off, which our tests don't cover."}}, "run_times": {"this_property": ["r²SCAN single point with band energies, 6 runs (22 atoms, 48 k-points): from 15 s (bands at 34 k-points) to 2.3 min (bands at 320 k-points) on 16 vCPUs, summing to 7.2 min.", "BoltzTraP2, band interpolation and Boltzmann transport (22 atoms, 6 bands, 703 irreducible k-points): 20 s on 4 vCPUs (Intel Xeon).", "Together these used 2.0 vCPU-hours."]}}